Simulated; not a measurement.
{"formula": "Th2S5", "space_group": "Pbcn", "property": "point defect", "of": {"defect": "F on S's site", "site": ["S", "4c", 0, 0.7517, 0.25]}, "method": {"name": "DD-RSH-CAM supercell at one k-point, with the atoms held where r²SCAN left them after a search in PBEsol, and corrected for its size", "program": "VASP 6.6.1, with our DFT code for the band gap and the permittivities, and pydefect 0.10.1 for the correction", "known_error": "Seventeen donors' levels were 0.19 eV from measured ones on average, but the six deeper than 0.1 eV were 0.4 off and the worst 1.7."}, "notes": ["Only the nearest neighbours are listed, so longer bonds may be left out.", "The remaining notes are on the crystal's structure and ground state.", "The gap in r²SCAN is typically 20 to 30% too narrow, by our tests."], "caution": "Some of these results are doubtful; see the notes after them.", "values": {"host_band_gap_eV": 2.8, "stable_charges": null, "transition_levels": [{"charges": "+1/-1", "above_valence_band_eV": null, "below_conduction_band_eV": null}]}, "structure": {"cell": {"a": 7.646, "b": 10.226, "c": 7.686}, "sites": [["Th", "8d", 0.2325, 0.1461, 0.0203], ["S", "4c", 0, 0.7517, 0.25], ["S", "8d", 0.0978, 0.3986, 0.1506], ["S", "8d", 0.1381, 0.1082, 0.389]], "relaxed_in": "r²SCAN", "starting_structure": "a calculated one from the Materials Project"}, "ground_state": {"method": "r²SCAN", "program": "our DFT code", "energy_above_hull_meV_per_atom": 0, "magnetic_order": "none"}, "notes_on_the_results": {"notes": ["Charges from +1 to −1 were calculated, in a supercell of 56 atoms whose images lie 10.8 Å apart. There, at one mean-value k-point, away from Γ, VASP relaxed 14 defect structures with PBEsol, and then, with r²SCAN, the best at each charge that the defect held. A relaxation stops, often at its first step in the second functional, once it is predicted to gain under 4 meV more in the first or 8 meV in the second, and that gain is counted. One that runs out of steps may have up to 50 meV left. The size correction (after Kumagai and Oba) uses a static permittivity of 18 to 33 by axis. Of three sites it is on the one that is lowest at a charge of +1, by 0.07 and 0.16 eV in PBEsol. Its other charges were started only there, and on another site its levels may differ.", "VASP then ran DD-RSH-CAM on two of the defect's structures and on the perfect cell, with the atoms held. Those are the states that were stable in r²SCAN or might become so, and the hybrid hasn't tested any other charge. The valence-band top is the perfect cell's highest level, moved by r²SCAN's step from its k-point to the true top, and the gap of 2.8 eV is DD-RSH-CAM's by our DFT code. These values leave out spin–orbit coupling, which widens the ground state's gap by 0.02 eV. DD-RSH-CAM's share of exact exchange falls from 100% at short range to 10% at long range, which is the inverse of the crystal's electronic permittivity, and is half way between at 0.4 Å. Where a band edge is made of f levels, DD-RSH-CAM's gap can be far too wide. In our tests of CeO₂ and ThO₂, whose f shells are empty, it is 5.0 and 7.3 eV, where HSE06 gives 3.6 and 6.1.", "As the Fermi level rises through the gap, the defect's charge seems to go from +1 to −1. (+1/−1) isn't settled: at a charge of 0, the search for a trapped electron found only one that is spread over many atoms, whose depth this method can't give. Whatever that state's energy, the charges +1 and −1 cross 2.21 eV above the valence-band top and 0.59 eV below the conduction-band bottom, so the donor level is at least that deep. The charge of −1 may not be stable at all, since the state at a charge of 0 may lie lower.", "Counting from the valence-band top, the study from r²SCAN's energies, in HSE06's gap of 2.7 eV, has (+1/−1) unsettled at 2.10 eV.", "At a charge of +1, it has 2 Th at 2.46 to 2.58 Å and 6 S at 2.94 to 3.62 Å, where S had 4 Th at 2.92 Å and 8 S at 3.30 to 3.52 Å (of which 2 Th are now 3.41 to 3.48 Å away and 2 S are now 3.64 to 3.87 Å away), and lies 0.5 Å off the site. At a charge of −1, it has 2 Th at 2.27 to 2.90 Å and 6 S at 3.00 to 3.31 Å, where S had 4 Th at 2.92 Å and 8 S at 3.30 to 3.52 Å (of which 2 Th are now 3.40 to 3.46 Å away and 2 S are now 3.73 to 4.17 Å away), and lies 0.7 Å off the site, and one S atom has moved 1.1 Å towards the defect's site.", "Much of the conduction-band bottom lies on Th, whose 5f levels r²SCAN misplaces, so the defect's levels are less sure than usual."]}, "run_times": {"this_property": ["Our DFT code, r²SCAN DFPT permittivity and Born charges with their ground state (28 atoms, 36 k-points, 100-point k-mesh for the density and further k-points of its own for the field's response): 2.6 min on 16 vCPUs (AMD EPYC).", "Our DFT code, RPA@r²SCAN dielectric matrix at one q-point with its ground state (28 atoms, 1 k-point, 2,507 empty bands, 100 eV screening cutoff): 94 s on 16 vCPUs (Intel Xeon).", "Our DFT code, DD-RSH-CAM single point (28 atoms, 3×3×3 k-mesh): 2.5 min on 32 vCPUs (Intel Xeon).", "Our DFT code, DD-RSH-CAM's screened stand-in single point with band energies (28 atoms, 3×3×3 k-mesh, bands at 5 k-points): 5.2 min on 32 vCPUs (Intel Xeon).", "Our DFT code, r²SCAN single point (28 atoms, 3×3×3 k-mesh): 25 s on 4 vCPUs (Intel Xeon).", "Our DFT code, HSE06 single point with band energies (28 atoms, 3×3×3 k-mesh, bands at 5 k-points): 3.5 min on 32 vCPUs (AMD EPYC).", "Our DFT code, r²SCAN single point with band energies (28 atoms, 32 k-points, bands at 4 k-points): 40 s on 4 vCPUs (Intel Xeon).", "Our DFT code, r²SCAN DFPT Γ-point phonons, permittivity and Born charges with their ground state (28 atoms, 36 k-points, 100-point k-mesh for the density and further k-points of its own for the field's response): 7.6 min on 16 vCPUs (Intel Xeon).", "pydefect, finite-size charge corrections, 18 runs: 2 to 4 s each on 4 vCPUs, summing to 42 s.", "Its runs, timed or not, include those on the perfect crystal, and the semilocal search for the defect's structures."]}}